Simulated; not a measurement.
{"series": "Responses to fields and strains: AlN with n Lu on cation sites, in a cell of 48 formula units, as a film at +3% strain", "what_changes": "the number n", "about": "These values are gathered from the members' own records, and the series may have further members that aren't given here. A pair of members is compared in the methods that have both. The methods disagree on it if two put it in opposite orders, each by more than any stated margin, and it's otherwise too close to tell if one is within that margin. Signs are counted likewise. A percentage is null where the mean size is within the margin. Agreement between methods doesn't show that they're right.", "quantities": [{"quantity": "the wurtzite phase's static permittivity along c", "methods_and_checks": ["DFT, for one domain at 0 K, from structures that the learned potential PET-MAD proposed. Each functional has its own relaxations. Against measurements, the static permittivity of stress-free cells in r²SCAN+rVV10 had errors of −35 to +15% (9 values) in AlN and its alloys."], "members": [{"member": "n = 0 (Al48N48)", "r²SCAN+rVV10": 9.77, "r²SCAN": 9.76, "PBEsol": 10.56, "LDA": 10.27}, {"member": "n = 4 (Al44Lu4N48)", "r²SCAN+rVV10": 10.84, "r²SCAN": 10.83, "PBEsol": 11.74, "LDA": 11.46}, {"member": "n = 8 (Al40Lu8N48)", "r²SCAN+rVV10": 11.92, "r²SCAN": 11.92, "PBEsol": 12.93, "LDA": 12.65}, {"member": "n = 16 (Al32Lu16N48)", "r²SCAN+rVV10": 14.18, "r²SCAN": 14.17, "PBEsol": 15.41, "LDA": 15.1}], "agreement": {"margin": 0.05, "all methods": {"on_each_member's_sign": {"agree": 4, "disagree": 0}, "on_each_pair's_order": {"agree": 6, "disagree": 0}}, "r²SCAN against r²SCAN+rVV10": {"on_each_member's_sign": {"agree": 4, "disagree": 0}, "on_each_pair's_order": {"agree": 6, "disagree": 0}, "mean_difference": -0.0075, "mean_absolute_difference_as_percent_of_the_mean_size": 0.1, "mean_absolute_difference_in_changes_between_members_as_percent_of_their_mean_size": 0.2}, "PBEsol against r²SCAN+rVV10": {"on_each_member's_sign": {"agree": 4, "disagree": 0}, "on_each_pair's_order": {"agree": 6, "disagree": 0}, "mean_difference": 0.983, "mean_absolute_difference_as_percent_of_the_mean_size": 8.4, "mean_absolute_difference_in_changes_between_members_as_percent_of_their_mean_size": 10.0}, "LDA against r²SCAN+rVV10": {"on_each_member's_sign": {"agree": 4, "disagree": 0}, "on_each_pair's_order": {"agree": 6, "disagree": 0}, "mean_difference": 0.693, "mean_absolute_difference_as_percent_of_the_mean_size": 5.9, "mean_absolute_difference_in_changes_between_members_as_percent_of_their_mean_size": 9.6}}}, {"quantity": "the wurtzite phase's e33, in C/m²", "methods_and_checks": ["DFT, for one domain at 0 K, from structures that the learned potential PET-MAD proposed. Each functional has its own relaxations. Against measurements, the constants e of stress-free cells in r²SCAN+rVV10 had errors of −13 to +24% (14 values) in AlN and its alloys."], "members": [{"member": "n = 0 (Al48N48)", "r²SCAN+rVV10": 2.13, "r²SCAN": 2.08, "PBEsol": 2.25, "LDA": 2.32}, {"member": "n = 4 (Al44Lu4N48)", "r²SCAN+rVV10": 2.39, "r²SCAN": 2.33, "PBEsol": 2.55, "LDA": 2.63}, {"member": "n = 8 (Al40Lu8N48)", "r²SCAN+rVV10": 2.56, "r²SCAN": 2.5, "PBEsol": 2.75, "LDA": 2.84}, {"member": "n = 16 (Al32Lu16N48)", "r²SCAN+rVV10": 2.92, "r²SCAN": 2.85, "PBEsol": 3.14, "LDA": 3.25}], "agreement": {"margin": 0.015, "all methods": {"on_each_member's_sign": {"agree": 4, "disagree": 0}, "on_each_pair's_order": {"agree": 6, "disagree": 0}}, "r²SCAN against r²SCAN+rVV10": {"on_each_member's_sign": {"agree": 4, "disagree": 0}, "on_each_pair's_order": {"agree": 6, "disagree": 0}, "mean_difference": -0.06, "mean_absolute_difference_as_percent_of_the_mean_size": 2.4, "mean_absolute_difference_in_changes_between_members_as_percent_of_their_mean_size": 2.4}, "PBEsol against r²SCAN+rVV10": {"on_each_member's_sign": {"agree": 4, "disagree": 0}, "on_each_pair's_order": {"agree": 6, "disagree": 0}, "mean_difference": 0.172, "mean_absolute_difference_as_percent_of_the_mean_size": 6.9, "mean_absolute_difference_in_changes_between_members_as_percent_of_their_mean_size": 13.0}, "LDA against r²SCAN+rVV10": {"on_each_member's_sign": {"agree": 4, "disagree": 0}, "on_each_pair's_order": {"agree": 6, "disagree": 0}, "mean_difference": 0.26, "mean_absolute_difference_as_percent_of_the_mean_size": 10.4, "mean_absolute_difference_in_changes_between_members_as_percent_of_their_mean_size": 18.1}}}, {"quantity": "the wurtzite phase's d33 with its plane clamped, in pm/V", "methods_and_checks": ["DFT, for one domain at 0 K, from structures that the learned potential PET-MAD proposed. Each functional has its own relaxations. Against measurements, the constants d of stress-free cells in r²SCAN+rVV10 had errors of −22 to +28% (9 values) in AlN and its alloys."], "members": [{"member": "n = 0 (Al48N48)", "r²SCAN+rVV10": 7.27, "r²SCAN": 7.08, "PBEsol": 8.55, "LDA": 8.44}, {"member": "n = 4 (Al44Lu4N48)", "r²SCAN+rVV10": 9.4, "r²SCAN": 9.09, "PBEsol": 11.26, "LDA": 11.17}, {"member": "n = 8 (Al40Lu8N48)", "r²SCAN+rVV10": 11.22, "r²SCAN": 10.88, "PBEsol": 13.63, "LDA": 13.56}, {"member": "n = 16 (Al32Lu16N48)", "r²SCAN+rVV10": 15.86, "r²SCAN": 15.43, "PBEsol": 19.43, "LDA": 19.28}], "agreement": {"margin": 0.05, "all methods": {"on_each_member's_sign": {"agree": 4, "disagree": 0}, "on_each_pair's_order": {"agree": 6, "disagree": 0}}, "r²SCAN against r²SCAN+rVV10": {"on_each_member's_sign": {"agree": 4, "disagree": 0}, "on_each_pair's_order": {"agree": 6, "disagree": 0}, "mean_difference": -0.317, "mean_absolute_difference_as_percent_of_the_mean_size": 2.9, "mean_absolute_difference_in_changes_between_members_as_percent_of_their_mean_size": 2.7}, "PBEsol against r²SCAN+rVV10": {"on_each_member's_sign": {"agree": 4, "disagree": 0}, "on_each_pair's_order": {"agree": 6, "disagree": 0}, "mean_difference": 2.28, "mean_absolute_difference_as_percent_of_the_mean_size": 20.8, "mean_absolute_difference_in_changes_between_members_as_percent_of_their_mean_size": 26.9}, "LDA against r²SCAN+rVV10": {"on_each_member's_sign": {"agree": 4, "disagree": 0}, "on_each_pair's_order": {"agree": 6, "disagree": 0}, "mean_difference": 2.18, "mean_absolute_difference_as_percent_of_the_mean_size": 19.9, "mean_absolute_difference_in_changes_between_members_as_percent_of_their_mean_size": 26.5}}}, {"quantity": "the wurtzite phase's thickness coupling kt², in %", "methods_and_checks": ["DFT, for one domain at 0 K, from structures that the learned potential PET-MAD proposed. Each functional has its own relaxations. Against measurements, the coupling of stress-free cells in r²SCAN+rVV10 had errors of −4 to +94% (7 values) in AlN and its alloys."], "members": [{"member": "n = 0 (Al48N48)", "r²SCAN+rVV10": 15.2, "r²SCAN": 14.6, "PBEsol": 17.1, "LDA": 17.7}, {"member": "n = 4 (Al44Lu4N48)", "r²SCAN+rVV10": 19.0, "r²SCAN": 18.1, "PBEsol": 21.6, "LDA": 22.4}, {"member": "n = 8 (Al40Lu8N48)", "r²SCAN+rVV10": 21.4, "r²SCAN": 20.5, "PBEsol": 24.6, "LDA": 25.6}, {"member": "n = 16 (Al32Lu16N48)", "r²SCAN+rVV10": 26.9, "r²SCAN": 25.9, "PBEsol": 30.9, "LDA": 31.9}], "agreement": {"margin": 0.15, "all methods": {"on_each_member's_sign": {"agree": 4, "disagree": 0}, "on_each_pair's_order": {"agree": 6, "disagree": 0}}, "r²SCAN against r²SCAN+rVV10": {"on_each_member's_sign": {"agree": 4, "disagree": 0}, "on_each_pair's_order": {"agree": 6, "disagree": 0}, "mean_difference": -0.85, "mean_absolute_difference_as_percent_of_the_mean_size": 4.1, "mean_absolute_difference_in_changes_between_members_as_percent_of_their_mean_size": 3.2}, "PBEsol against r²SCAN+rVV10": {"on_each_member's_sign": {"agree": 4, "disagree": 0}, "on_each_pair's_order": {"agree": 6, "disagree": 0}, "mean_difference": 2.93, "mean_absolute_difference_as_percent_of_the_mean_size": 14.2, "mean_absolute_difference_in_changes_between_members_as_percent_of_their_mean_size": 18.4}, "LDA against r²SCAN+rVV10": {"on_each_member's_sign": {"agree": 4, "disagree": 0}, "on_each_pair's_order": {"agree": 6, "disagree": 0}, "mean_difference": 3.78, "mean_absolute_difference_as_percent_of_the_mean_size": 18.3, "mean_absolute_difference_in_changes_between_members_as_percent_of_their_mean_size": 22.1}}}, {"quantity": "the wurtzite phase's C33, in GPa", "methods_and_checks": ["DFT, for one domain at 0 K, from structures that the learned potential PET-MAD proposed. Each functional has its own relaxations. Against measurements, the stiffness of stress-free cells in r²SCAN+rVV10 had errors of −16 to +14% (19 values) in AlN and its alloys."], "members": [{"member": "n = 0 (Al48N48)", "r²SCAN+rVV10": 293.0, "r²SCAN": 294.0, "PBEsol": 264.0, "LDA": 275.0}, {"member": "n = 4 (Al44Lu4N48)", "r²SCAN+rVV10": 254.0, "r²SCAN": 256.0, "PBEsol": 226.0, "LDA": 235.0}, {"member": "n = 8 (Al40Lu8N48)", "r²SCAN+rVV10": 228.0, "r²SCAN": 229.0, "PBEsol": 202.0, "LDA": 210.0}, {"member": "n = 16 (Al32Lu16N48)", "r²SCAN+rVV10": 184.0, "r²SCAN": 185.0, "PBEsol": 162.0, "LDA": 169.0}], "agreement": {"margin": 1.5, "all methods": {"on_each_member's_sign": {"agree": 4, "disagree": 0}, "on_each_pair's_order": {"agree": 6, "disagree": 0}}, "r²SCAN against r²SCAN+rVV10": {"on_each_member's_sign": {"agree": 4, "disagree": 0}, "on_each_pair's_order": {"agree": 6, "disagree": 0}, "mean_difference": 1.25, "mean_absolute_difference_as_percent_of_the_mean_size": 0.5, "mean_absolute_difference_in_changes_between_members_as_percent_of_their_mean_size": 0.8}, "PBEsol against r²SCAN+rVV10": {"on_each_member's_sign": {"agree": 4, "disagree": 0}, "on_each_pair's_order": {"agree": 6, "disagree": 0}, "mean_difference": -26.2, "mean_absolute_difference_as_percent_of_the_mean_size": 10.9, "mean_absolute_difference_in_changes_between_members_as_percent_of_their_mean_size": 6.5}, "LDA against r²SCAN+rVV10": {"on_each_member's_sign": {"agree": 4, "disagree": 0}, "on_each_pair's_order": {"agree": 6, "disagree": 0}, "mean_difference": -17.5, "mean_absolute_difference_as_percent_of_the_mean_size": 7.3, "mean_absolute_difference_in_changes_between_members_as_percent_of_their_mean_size": 3.4}}}]}